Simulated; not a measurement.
{"formula": "WRh5Ga4", "space_group": "P4/mmm", "property": "electric field gradients and quadrupole couplings", "method": {"name": "r²SCAN", "program": "dft", "known_error": "In our tests on 74 crystals, 83 quadrupole couplings of various elements lay typically 10% from the measured ones, and within 25% four times in five, though small ones can be far off."}, "notes": ["The gradients are for atoms at rest. Vzz is the tensor's principal value of largest size. A coupling is the size of eQVzz/h, for the isotope's tabulated quadrupole moment Q (Stone, IAEA, INDC(NDS)-0833, 2021). A site's number counts its element's sites in the structure's order.", "Spin–orbit coupling is left out, which can move the gradients at and beside W. In our tests it moved some heavy elements' by next to nothing, and Bi's in Bi₂Se₃ by over half.", "We haven't compared a gradient at W with measurement, so the known error doesn't cover it."], "caution": "Some of these results are doubtful; see the notes after them.", "structure": {"cell": {"a": 2.882, "c": 16.528}, "sites": [["W", "1a", 0, 0, 0], ["Rh", "1d", 0.5, 0.5, 0.5], ["Rh", "2h", 0.5, 0.5, 0.1116], ["Rh", "2h", 0.5, 0.5, 0.3057], ["Ga", "2g", 0, 0, 0.2091], ["Ga", "2g", 0, 0, 0.4031]], "relaxed_in": "r²SCAN", "starting_structure": "a calculated one from the Alexandria database"}, "values": {"sites": {"W": {"Vzz_1e21_V_per_m2": 8.32, "asymmetry": 0.0}, "Rh1": {"Vzz_1e21_V_per_m2": 5.23, "asymmetry": 0.0}, "Rh2": {"Vzz_1e21_V_per_m2": null}, "Rh3": {"Vzz_1e21_V_per_m2": 4.53, "asymmetry": 0.0}, "Ga1": {"Vzz_1e21_V_per_m2": -1.73, "asymmetry": 0.0, "Vzz_axis": "along c", "isotope": "69Ga", "quadrupole_coupling_size_MHz": 7.16, "highest_NQR_line_MHz": 3.58}, "Ga2": {"Vzz_1e21_V_per_m2": -1.77, "asymmetry": 0.0, "Vzz_axis": "along c", "isotope": "69Ga", "quadrupole_coupling_size_MHz": 7.34, "highest_NQR_line_MHz": 3.67}}}, "ground_state": {"method": "r²SCAN", "program": "dft", "energy_above_hull_meV_per_atom": 29, "magnetic_order": "none"}, "notes_on_the_results": {"notes": ["In 10²¹ V/m², Vzz comes out as −0.15 (asymmetry 0.00) at Rh2. That isn't given as a value, since it changes much with the k-points.", "By Löwdin's projections, Ga1's p orbital along the axis of Vzz holds 0.80 electrons, and the two across it 0.72 each on average; Ga2's p orbital along the axis of Vzz holds 0.75 electrons, and the two across it 0.71 each on average. These counts move charge from anions to cations, so they compare only between sites with like neighbours, and to about 0.03 electron. In our tests an imbalance of under 0.2 electron followed the gradient poorly.", "At W, Rh1 and Rh3, a coarser mesh of k-points may change the gradient by up to a quarter, or by 0.04 × 10²¹ V/m² where it is small."]}, "run_times": {"this_property": ["r²SCAN single point with electric field gradients, 2 runs (10 atoms): 11 s (1,452 k-points) and 17 s (2,904 k-points) on 16 vCPUs (AMD EPYC).", "r²SCAN single point (10 atoms, 676 k-points): 29 s on 4 vCPUs (AMD EPYC).", "Together these used 9.4 vCPU-minutes."]}}